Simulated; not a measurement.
{"formula": "SrCa2P2", "space_group": "P-3m1", "property": "point defect", "of": {"defect": "interstitial Ca"}, "method": {"name": "DD-RSH-CAM supercell at one k-point, with the atoms held where r²SCAN+rVV10 left them after a search in PBEsol, and corrected for its size", "program": "VASP 6.6.1, with our DFT code for the band gap and the permittivities, and pydefect 0.10.1 for the correction"}, "notes": ["Charges from +2 to 0 were calculated, in a supercell of 50 atoms whose images lie 11.0 Å apart. There, at one mean-value k-point, away from Γ, VASP relaxed six defect structures with PBEsol, and then, with r²SCAN+rVV10, the best at each charge that the defect held. A relaxation stops, often at its first step in the second functional, once it is predicted to gain under 4 meV more in the first or 8 meV in the second, and that gain is counted. One that runs out of steps may have up to 50 meV left. The size correction (after Kumagai and Oba) uses a static permittivity of 12.0 to 14.9 by axis.", "Only its likeliest places were calculated, so a lower one may have been missed. Only the nearest neighbours are listed, so longer bonds may be left out.", "A shallow level's depth isn't the hybrid's own, since the model takes its mass and permittivity from the study in r²SCAN.", "The remaining notes are on the crystal's structure and ground state.", "The gap in r²SCAN+rVV10 is typically 20 to 30% too narrow, by our tests."], "caution": "Some of these results are doubtful; see the notes after them.", "structure": {"cell": {"a": 4.689, "c": 7.435}, "sites": [["Sr", "1a", 0, 0, 0], ["Ca", "2d", "1/3", "2/3", 0.3532], ["P", "2d", "1/3", "2/3", 0.7555]], "relaxed_in": "r²SCAN+rVV10", "starting_structure": "a calculated one from the Alexandria database"}, "values": {"host_band_gap_eV": 2.68, "stable_charges": [2, 1, 0], "further_charges_may_be_stable": true, "transition_levels": [{"charges": "+2/+1", "above_valence_band_eV": 2.43, "below_conduction_band_eV": 0.25, "kind": "shallow donor"}, {"charges": "+1/0", "above_valence_band_eV": 2.62, "below_conduction_band_eV": 0.06, "kind": "shallow donor"}]}, "ground_state": {"method": "r²SCAN+rVV10", "program": "our DFT code", "energy_above_hull_meV_per_atom": 0, "magnetic_order": "none"}, "notes_on_the_results": {"notes": ["VASP then ran DD-RSH-CAM on two of the defect's structures and on the perfect cell, with the atoms held. Those are the states that were stable in r²SCAN or might become so, and the hybrid hasn't tested any other charge. The valence-band top is the perfect cell's highest level, moved by r²SCAN's step from its k-point to the true top, and the gap of 2.7 eV is DD-RSH-CAM's by our DFT code. DD-RSH-CAM's share of exact exchange falls from 100% at short range to 16% at long range, which is the inverse of the crystal's electronic permittivity, and is half way between at 0.4 Å.", "As the Fermi level rises through the gap, the defect's charge goes from +2 to +1, then 0. (+2/+1) is shallow: no deeper state of its electron was found, and a hydrogen-like model with a calculated band mass of 0.75 free-electron masses binds it by roughly 0.25 eV. (+1/0) is shallow: no deeper state of its electron was found, and a hydrogen-like model with a calculated band mass of 0.75 free-electron masses binds it by roughly 0.061 eV. No negative state was found to be stable in the gap.", "Counting from the valence-band top, the study from r²SCAN+rVV10's energies, in HSE06's gap of 2.3 eV, has (+2/+1) shallow, about 0.25 eV from the conduction-band bottom by a hydrogen-like model; (+1/0) shallow, about 0.061 eV from the conduction-band bottom by a hydrogen-like model.", "At a charge of +2, it has 6 P at 3.09 to 3.15 Å, 6 Ca at 3.16 Å and 2 Sr at 3.75 Å.", "In DD-RSH-CAM some of the charge is in a band at a charge of +1, so that state is left out.", "No run was made at a negative charge, since the search stops where PBEsol shows no level of the defect's own for more electrons, so such a state isn't ruled out.", "These further numbers aren't settled. A state at a charge of +1 isn't counted, since some of the charge is in a band. If it is counted, then by DD-RSH-CAM's own states, at +2 and +1, (+2/+1) lies 0.44 eV below the conduction-band bottom. The energy of so spread an electron depends on the cell. At its one k-point, the perfect crystal's lowest empty level lies 0.22 eV above the conduction-band bottom, and the electron gains up to 0.27 eV by exchange with itself."], "on_the_method": {"known_error": "This sort of defect wasn't checked systematically, but donors' levels deeper than 0.1 eV were 0.4 eV from measured ones on average, and anion vacancies' 0.2 eV."}}, "run_times": {"this_property": ["Our DFT code, r²SCAN DFPT permittivity and Born charges with their ground state (5 atoms, 144 k-points, further k-points of its own for the field's response): 12 s on 4 vCPUs (AMD EPYC).", "Our DFT code, RPA@r²SCAN dielectric matrix at one q-point with its ground state (5 atoms, 9 k-points, 1,271 empty bands, 150 eV screening cutoff): 33 s on 16 vCPUs (Intel Xeon).", "Our DFT code, DD-RSH-CAM single point (5 atoms, 75 k-points): 11 s on 16 vCPUs (Intel Xeon).", "Our DFT code, DD-RSH-CAM's screened stand-in single point with band energies (5 atoms, 75 k-points, bands at 4 k-points): 25 s on 16 vCPUs (AMD EPYC).", "Our DFT code, r²SCAN single point, 2 runs (5 atoms): 5 s (75 k-points) and 7 s (320 k-points) on 4 vCPUs (AMD EPYC).", "Our DFT code, r²SCAN single point with band energies, 2 runs (5 atoms, 75 k-points): 5 s (bands at 21 k-points) and 9 s (bands at 68 k-points) on 4 vCPUs (AMD EPYC).", "Our DFT code, HSE06 single point with band energies (5 atoms, 75 k-points, bands at 4 k-points): 29 s on 16 vCPUs (AMD EPYC).", "Our DFT code, r²SCAN single point with band energies (5 atoms, 144 k-points, bands at 4 k-points): 7 s on 4 vCPUs (AMD EPYC).", "Our DFT code, r²SCAN DFPT Γ-point phonons, permittivity and Born charges with their ground state (5 atoms, 144 k-points, further k-points of its own for the field's response): 12 s on 16 vCPUs (AMD EPYC).", "pydefect, finite-size charge corrections, 7 runs: 2 to 3 s each on 4 vCPUs (AMD EPYC), summing to 15 s.", "Its runs, timed or not, include those on the perfect crystal, and the semilocal search for the defect's structures."]}}